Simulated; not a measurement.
{"formula": "Sr3MgZn2", "space_group": "P4/mmm", "property": "orbital make-up of the electronic states", "method": {"name": "r²SCAN, with Löwdin's projections of the states", "program": "our DFT code", "known_error": "In our tests on 61 crystals, our DFT code and VASP agreed within 0.05 eV on a centre and 1 point on a share nine times in ten, but another choice of orbitals often changes a share by 10 to 60% of itself, and typically moves a centre by 0.1 eV, or by 0.3 for an early metal's d and 0.7 for a metal's p."}, "notes": ["Our DFT code projects the states on free atoms' orbitals, made orthogonal by Löwdin's method, and our own script averages over energy, so counts and shares are approximate.", "A shell's centre is the mean energy of the middle 80% of its filled states, over all its element's atoms, and its marks are the means around their 10% and 90% points. Its count includes its share of the bonds, so a formally empty shell has one too.", "In our tests against measurement (in arXiv:1505.05245 and arXiv:2007.11150), r²SCAN put the d states of Zn and Cd 1.6 to 3.2 eV too high.", "Energies are from the Fermi level, and states are counted down to −17 eV. A shell may have gaps between its marks, so its centre is a mean and needn't be a level. Weight in a distant band can pull a mark far out, and the centre too.", "Densities of states are of both spins, and are converged to about 5%, except beside narrow peaks and in dips. Those at the Fermi level are averaged over about 0.1 eV, so beside a steep edge they take in its tail.", "The empty d shell of Sr is projected on for the shares, and not for the counts.", "The d shell of Sr is wide enough to take in part of the neighbours' states, so its weight at the Fermi level can be too high."], "caution": "Some of these results are doubtful; see the notes after them.", "structure": {"cell": {"a": 3.915, "c": 12.399}, "sites": [["Sr", "1a", 0, 0, 0], ["Sr", "2g", 0, 0, 0.3093], ["Mg", "1d", 0.5, 0.5, 0.5], ["Zn", "2h", 0.5, 0.5, 0.159]], "relaxed_in": "r²SCAN", "starting_structure": "a calculated one from the Alexandria database"}, "values": {"filled_shells": {"Zn 3d": {"electrons_per_atom": 10.0, "centre_eV": -7.15, "lower_mark_eV": -7.2, "upper_mark_eV": -7.1}}, "states_at_the_fermi_level_per_eV_per_atom": 0.71, "mean_states_per_eV_per_atom_in_ranges_from_the_fermi_level": {"−1.5 to 0 eV": 0.62, "−0.3 to 0 eV": 0.75, "0 to 0.3 eV": 0.7, "0 to 1.5 eV": 0.6}, "shares_at_the_fermi_level_percent": {"Sr 4d": 59, "the rest": 41}, "states_at_the_fermi_level_per_eV_per_atom_of_its_element": {"Sr 4d": 0.84, "Zn 3d": 0.005}}, "ground_state": {"method": "r²SCAN", "program": "our DFT code", "energy_above_hull_meV_per_atom": 39, "magnetic_order": "none"}, "notes_on_the_results": {"notes": ["Within 1.5 eV of the Fermi level the density of states, per eV and atom and averaged over about 0.1 eV, is highest (1.02) at −0.40 eV. It stays above half of that from −0.83 to +1.18 eV. Within 1.5 eV of the Fermi level it is lowest (0.27) at the lower end of that range.", "The rest of the states lies in shells that aren't named, such as most elements' outer s, or in no orbital, as between the atoms. At the Fermi level it is so large that the named shells are a poor description. Most metals' empty p shells aren't projected on, so their neighbours' counts and shares take in part of that weight."]}, "run_times": {"this_property": ["Our DFT code, r²SCAN single point with density of states, 2 runs (6 atoms, 243 k-points, 1,734-point k-mesh for the density of states): 32 to 38 s each on 4 vCPUs (AMD EPYC).", "Of these, the runs added for the analysis of the shells (methods run: r²SCAN) used 2.5 vCPU-minutes.", "Of these, the runs added for the analysis of the Fermi level (methods run: r²SCAN) used 2.1 vCPU-minutes.", "A calculation may also rest on runs that weren't added for it."]}}